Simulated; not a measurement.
{"formula": "LaCrAl11", "space_group": "C2/m", "property": "plasma frequency and Fermi velocity", "method": {"name": "r²SCAN", "program": "The DFT code and BoltzTraP2 26.3.1", "known_error": "In our tests on 28 metals, its plasma frequencies missed the measured ones by 13% in the median and were mostly too high, most of all in the magnets Fe and FeSn, at 1.7 and 2.6 times the measured."}, "notes": ["BoltzTraP2 interpolated the bands from 2728 irreducible k-points. The sums over the Fermi surface are at 300 K, without spin–orbit coupling. The plasma frequency is Drude's, unscreened. All electrons are taken to have one mean free path λ, which isn't calculated. Correlations that make electrons heavier are left out.", "These are the figures of the magnetic order that is given, and can change much with that order.", "The remaining notes are on the crystal's structure and ground state.", "r²SCAN puts the magnetic metals Cr, Fe and Co too low in energy beside many of their compounds, so one that has been made can seem unstable, most of all where that element is among its competing phases.", "r²SCAN can give a metal moments that are too large, or that the real one lacks, and can choose the wrong order."], "values": {"plasma_frequency_eV": 3.92, "rms_fermi_velocity_1e5_m_per_s": 5.04, "resistivity_times_mean_free_path_1e-16_ohm_m2": 17.3, "lowest_plasma_frequency_eV": 2.56, "highest_plasma_frequency_eV": 4.6, "resistivity_times_mean_free_path_along_best_axis_1e-16_ohm_m2": 12.9, "resistivity_times_mean_free_path_along_worst_axis_1e-16_ohm_m2": 35.6}, "structure": {"cell": {"a": 5.255, "b": 12.853, "c": 7.147, "beta": 111.15}, "sites": [["La", "2a", 0, 0, 0], ["Cr", "2d", 0, 0.5, 0.5], ["Al", "2c", 0, 0, 0.5], ["Al", "4e", 0.25, 0.25, 0], ["Al", "8j", 0.1111, 0.3889, 0.2307], ["Al", "8j", 0.1926, 0.1743, 0.3609]], "relaxed_in": "r²SCAN", "starting_structure": "a calculated one from the Alexandria database"}, "ground_state": {"method": "r²SCAN", "program": "dft", "energy_above_hull_meV_per_atom": 26, "magnetic_order": "antiferromagnetic"}, "notes_on_the_results": {"notes": ["The plasma frequency is 4.60 eV at 10° from a, 4.29 at 10° from the normal to the ab plane and 2.56 along b, with a root mean square of 3.92. On their own k-mesh, these sums have 0.40 states per eV and atom at the Fermi level.", "The resistivity times λ is 12.9 × 10⁻¹⁶ Ω m² at 2° from a, 14.8 at 2° from the normal to the ab plane and 35.6 along b, with a harmonic mean of 17.3."]}, "run_times": {"this_property": ["r²SCAN single point with band energies, 14 runs (26 atoms, 192 k-points, spin-polarised): from 31 s (bands at 58 k-points) to 1.9 min (bands at 393 k-points) on 16 vCPUs (AMD EPYC), summing to 17 min.", "BoltzTraP2, band interpolation and Boltzmann transport, 5 runs (26 atoms): from 6 s (26 bands, 58 irreducible k-points) to 61 s (26 bands, 2,728 irreducible k-points) on 4 vCPUs (AMD EPYC), summing to 99 s.", "Together these used 4.6 vCPU-hours."]}}